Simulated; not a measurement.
{"formula": "Yb2Ni3B6", "space_group": "Cmmm", "property": "orbital make-up of the electronic states", "method": {"name": "r²SCAN, with Löwdin's projections of the states", "program": "our DFT code", "known_error": "In our tests on 61 crystals, our DFT code and VASP agreed within 0.05 eV on a centre and 1 point on a share nine times in ten, but another choice of orbitals often changes a share by 10 to 60% of itself, and typically moves a centre by 0.1 eV, or by 0.3 for an early metal's d and 0.7 for a metal's p."}, "notes": ["Our DFT code projects the states on free atoms' orbitals, made orthogonal by Löwdin's method, and our own script averages over energy, so counts and shares are approximate.", "A shell's centre is the mean energy of the middle 80% of its filled states, over all its element's atoms, and its marks are the means around their 10% and 90% points. Its count includes its share of the bonds, so a formally empty shell has one too.", "Energies are from the Fermi level, and states are counted down to −12 eV, or −17 for Yb 5d and B 2p. A shell may have gaps between its marks, so its centre is a mean and needn't be a level. Weight in a distant band can pull a mark far out, and the centre too.", "Densities of states are of both spins, and are converged to about 5%, except beside narrow peaks and in dips. Those at the Fermi level are averaged over about 0.1 eV, so beside a steep edge they take in its tail.", "The rest of the states lies in shells that aren't named, such as most elements' outer s, or in no orbital, as between the atoms. Most metals' empty p shells aren't projected on, so their neighbours' counts and shares take in part of that weight.", "The d shell of Yb is wide enough to take in part of the neighbours' states, so its weight in the filled states and at the Fermi level can be too high.", "These states are calculated without spin–orbit coupling, which would split Yb 4f.", "The remaining notes are on the crystal's structure and ground state.", "r²SCAN binds trivalent Yb too weakly, by about 0.6 eV for each Yb atom beyond its usual error, and divalent YbCl₂ by 0.4, in our tests against measurement. It also puts Yb's filled 4f levels too high, which narrows the gap of a compound of divalent Yb or closes it."], "caution": "The crystal's structure or ground state is in some doubt; see the notes after the results.", "structure": {"cell": {"a": 7.638, "b": 8.638, "c": 3.411}, "sites": [["Yb", "4i", 0, 0.2233, 0], ["Ni", "2c", 0.5, 0, 0.5], ["Ni", "4g", 0.2763, 0, 0], ["B", "4h", 0.1136, 0, 0.5], ["B", "8q", 0.2352, 0.35, 0.5]], "relaxed_in": "r²SCAN", "starting_structure": "a measured one from the Crystallography Open Database"}, "values": {"filled_shells": {"Yb 5d": {"electrons_per_atom": 2.0, "centre_eV": -4.59, "lower_mark_eV": -10.6, "upper_mark_eV": -1.0}, "Yb 4f": {"electrons_per_atom": 13.5, "centre_eV": -0.91, "lower_mark_eV": -1.4, "upper_mark_eV": -0.4}, "Ni 3d": {"electrons_per_atom": 8.7, "centre_eV": -2.57, "lower_mark_eV": -4.3, "upper_mark_eV": -1.1}, "B 2p": {"electrons_per_atom": 2.5, "centre_eV": -4.16, "lower_mark_eV": -8.7, "upper_mark_eV": -1.1}}, "states_at_the_fermi_level_per_eV_per_atom": 0.89, "mean_states_per_eV_per_atom_in_ranges_from_the_fermi_level": {"−1.5 to 0 eV": 1.93, "−0.3 to 0 eV": 0.68, "0 to 0.3 eV": 0.53, "0 to 1.5 eV": 0.36}, "shares_at_the_fermi_level_percent": {"Yb 4f": 71, "Ni 3d": 13, "B 2p": 10, "Yb 5d": 4, "the rest": 2}, "states_at_the_fermi_level_per_eV_per_atom_of_its_element": {"Yb 5d": 0.2, "Yb 4f": 3.44, "Ni 3d": 0.43, "B 2p": 0.16}}, "ground_state": {"method": "r²SCAN", "program": "our DFT code", "energy_above_hull_meV_per_atom": 15, "magnetic_order": "antiferromagnetic", "kind_of_order_is_decided_in_this_method": false}, "notes_on_the_results": {"notes": ["Within 1.5 eV of the Fermi level the density of states, per eV and atom and averaged over about 0.1 eV, is highest (5.63) at −1.00 eV. It stays above half of that from −1.13 to −0.83 eV. Within 1.5 eV of the Fermi level it is lowest (0.23) at +1.40 eV.", "The remaining notes are on the crystal's structure and ground state.", "The magnetic order is undecided, since the lowest states are too close to rank with confidence. DFT often gives a metal weak moments that the real one lacks, so this one's may not be real.", "Spin–orbit coupling takes the ground state's density of states at the Fermi level from 0.89 to 1.31 per eV per atom. So large a change may come from a sharp peak, and is then unreliable.", "Spin–orbit coupling takes the ground state's largest spin moment from 0.44 to 0.25 μB."]}, "run_times": {"this_property": ["Our DFT code, r²SCAN single point with density of states (22 atoms, 180 k-points, 1,440-point k-mesh for the density of states, spin-polarised): 85 s on 16 vCPUs (AMD EPYC)."]}}